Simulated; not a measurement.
{"series": "Ions by the loss of X from SnBr3X, in the gas", "what_changes": "the ligand X", "about": "These values are gathered from the members' own records, and the series may have further members that aren't given here. A pair of members is compared in the methods that have both. The methods disagree on it if two put it in opposite orders, each by more than any stated margin, and it's otherwise too close to tell if one is within that margin. Signs are counted likewise. A percentage is null where the mean size is within the margin. Agreement between methods doesn't show that they're right.", "quantities": [{"quantity": "the threshold at 0 K of dissociative attachment, with the electron on what is lost, in eV", "methods_and_checks": ["A threshold is the least energy that an electron has to bring for the parts at rest, with no barrier or resonance calculated, and a negative one means that the step gives out energy. Single points in PySCF, in a triple-zeta basis with diffuse functions (quadruple zeta for CCSD(T)), on ωB97X-D3(BJ) structures, with a shared spin–orbit shift and, unless the value is vertical, zero-point energy. A member may never have been made. Each ion has the lowest form that any start reached. Other isomers weren't searched for, and may lie lower. Thresholds of attachment aren't checked against measurements."], "members": [{"member": "e⁻ + SnHBr3 → SnBr3 + H⁻ (X = H)", "ωB97M-V": 2.06, "PBE0-D3(BJ)": 2.08, "r²SCAN-D4": 1.97, "B2GP-PLYP-D3(BJ)": 2.19, "CCSD(T)": 2.14}, {"member": "e⁻ + SnMeBr3 → SnBr3 + CH3⁻ (X = Me)", "ωB97M-V": 2.74, "PBE0-D3(BJ)": 2.74, "r²SCAN-D4": 2.6, "B2GP-PLYP-D3(BJ)": 2.76, "CCSD(T)": 2.77}, {"member": "e⁻ + SnFBr3 → SnBr3 + F⁻ (X = F)", "ωB97M-V": 1.2, "PBE0-D3(BJ)": 1.13, "r²SCAN-D4": 1.17, "B2GP-PLYP-D3(BJ)": 1.11, "CCSD(T)": 1.29}, {"member": "e⁻ + SnClBr3 → SnBr3 + Cl⁻ (X = Cl)", "ωB97M-V": -0.1, "PBE0-D3(BJ)": -0.12, "r²SCAN-D4": -0.19, "B2GP-PLYP-D3(BJ)": -0.1, "CCSD(T)": -0.02}, {"member": "e⁻ + SnBr4 → SnBr3 + Br⁻ (X = Br)", "ωB97M-V": -0.35, "PBE0-D3(BJ)": -0.36, "r²SCAN-D4": -0.44, "B2GP-PLYP-D3(BJ)": -0.31, "CCSD(T)": -0.29}, {"member": "e⁻ + SnBr3I → SnBr3 + I⁻ (X = I)", "ωB97M-V": -0.65, "PBE0-D3(BJ)": -0.64, "r²SCAN-D4": -0.75, "B2GP-PLYP-D3(BJ)": -0.54, "CCSD(T)": -0.59}], "agreement": {"margin": 0.05, "all methods": {"on_each_member's_sign": {"agree": 5, "disagree": 0, "too_close_to_tell": 1}, "on_each_pair's_order": {"agree": 15, "disagree": 0}}, "PBE0-D3(BJ) against ωB97M-V": {"on_each_member's_sign": {"agree": 6, "disagree": 0}, "on_each_pair's_order": {"agree": 15, "disagree": 0}, "mean_difference": -0.0117, "mean_absolute_difference_as_percent_of_the_mean_size": 1.8, "mean_absolute_difference_in_changes_between_members_as_percent_of_their_mean_size": 2.2}, "r²SCAN-D4 against ωB97M-V": {"on_each_member's_sign": {"agree": 6, "disagree": 0}, "on_each_pair's_order": {"agree": 15, "disagree": 0}, "mean_difference": -0.09, "mean_absolute_difference_as_percent_of_the_mean_size": 7.6, "mean_absolute_difference_in_changes_between_members_as_percent_of_their_mean_size": 2.3}, "B2GP-PLYP-D3(BJ) against ωB97M-V": {"on_each_member's_sign": {"agree": 6, "disagree": 0}, "on_each_pair's_order": {"agree": 15, "disagree": 0}, "mean_difference": 0.035, "mean_absolute_difference_as_percent_of_the_mean_size": 5.5, "mean_absolute_difference_in_changes_between_members_as_percent_of_their_mean_size": 5.7}, "CCSD(T) against ωB97M-V": {"on_each_member's_sign": {"agree": 5, "disagree": 0, "too_close_to_tell": 1}, "on_each_pair's_order": {"agree": 15, "disagree": 0}, "mean_difference": 0.0667, "mean_absolute_difference_as_percent_of_the_mean_size": 5.6, "mean_absolute_difference_in_changes_between_members_as_percent_of_their_mean_size": 1.5}}}, {"quantity": "the threshold at 0 K of dissociative ionisation, in eV", "methods_and_checks": ["A threshold is the least energy that an electron has to bring for the parts at rest, with no barrier or resonance calculated, and a negative one means that the step gives out energy. Single points in PySCF, in a triple-zeta basis with diffuse functions (quadruple zeta for CCSD(T)), on ωB97X-D3(BJ) structures, with a shared spin–orbit shift and, unless the value is vertical, zero-point energy. A member may never have been made. Each ion has the lowest form that any start reached. Other isomers weren't searched for, and may lie lower. The check that follows covers only the members that are marked as within it. On 16 measured thresholds of dissociative ionisation (of halomethanes, three hydrides and three carbonyls), ωB97M-V is off by a mean of 0.25 eV (2.1%), which passes the limit of 3% that was set beforehand, as do its trends."], "members": [{"member": "e⁻ + SnHBr3 → SnBr3⁺ + H + 2 e⁻ (X = H)", "ωB97M-V": 11.08, "PBE0-D3(BJ)": 10.93, "r²SCAN-D4": 10.99, "B2GP-PLYP-D3(BJ)": 10.93, "CCSD(T)": 11.08}, {"member": "e⁻ + SnMeBr3 → SnBr3⁺ + CH3 + 2 e⁻ (X = Me)", "ωB97M-V": 11.05, "PBE0-D3(BJ)": 10.93, "r²SCAN-D4": 10.8, "B2GP-PLYP-D3(BJ)": 10.94, "CCSD(T)": 11.04}, {"member": "e⁻ + SnFBr3 → SnBr3⁺ + F + 2 e⁻ (X = F)", "ωB97M-V": 12.79, "PBE0-D3(BJ)": 12.61, "r²SCAN-D4": 12.8, "B2GP-PLYP-D3(BJ)": 12.69, "CCSD(T)": 12.85}, {"member": "e⁻ + SnClBr3 → SnBr3⁺ + Cl + 2 e⁻ (X = Cl)", "ωB97M-V": 11.75, "PBE0-D3(BJ)": 11.66, "r²SCAN-D4": 11.72, "B2GP-PLYP-D3(BJ)": 11.64, "CCSD(T)": 11.72}, {"member": "e⁻ + SnBr4 → SnBr3⁺ + Br + 2 e⁻ (X = Br)", "ωB97M-V": 11.14, "PBE0-D3(BJ)": 11.17, "r²SCAN-D4": 11.22, "B2GP-PLYP-D3(BJ)": 11.15, "CCSD(T)": 11.19}, {"member": "e⁻ + SnBr3I → SnBr3⁺ + I + 2 e⁻ (X = I)", "ωB97M-V": 10.53, "PBE0-D3(BJ)": 10.59, "r²SCAN-D4": 10.59, "B2GP-PLYP-D3(BJ)": 10.6, "CCSD(T)": 10.57}], "agreement": {"margin": 0.05, "all methods": {"on_each_member's_sign": {"agree": 6, "disagree": 0}, "on_each_pair's_order": {"agree": 14, "disagree": 0, "too_close_to_tell": 1}}, "PBE0-D3(BJ) against ωB97M-V": {"on_each_member's_sign": {"agree": 6, "disagree": 0}, "on_each_pair's_order": {"agree": 14, "disagree": 0, "too_close_to_tell": 1}, "mean_difference": -0.075, "mean_absolute_difference_as_percent_of_the_mean_size": 0.9, "mean_absolute_difference_in_changes_between_members_as_percent_of_their_mean_size": 13.2}, "r²SCAN-D4 against ωB97M-V": {"on_each_member's_sign": {"agree": 6, "disagree": 0}, "on_each_pair's_order": {"agree": 14, "disagree": 0, "too_close_to_tell": 1}, "mean_difference": -0.0367, "mean_absolute_difference_as_percent_of_the_mean_size": 0.8, "mean_absolute_difference_in_changes_between_members_as_percent_of_their_mean_size": 15.9}, "B2GP-PLYP-D3(BJ) against ωB97M-V": {"on_each_member's_sign": {"agree": 6, "disagree": 0}, "on_each_pair's_order": {"agree": 14, "disagree": 0, "too_close_to_tell": 1}, "mean_difference": -0.065, "mean_absolute_difference_as_percent_of_the_mean_size": 0.8, "mean_absolute_difference_in_changes_between_members_as_percent_of_their_mean_size": 10.9}, "CCSD(T) against ωB97M-V": {"on_each_member's_sign": {"agree": 6, "disagree": 0}, "on_each_pair's_order": {"agree": 14, "disagree": 0, "too_close_to_tell": 1}, "mean_difference": 0.0183, "mean_absolute_difference_as_percent_of_the_mean_size": 0.3, "mean_absolute_difference_in_changes_between_members_as_percent_of_their_mean_size": 5.0}}}, {"quantity": "the threshold at 0 K of dissociative attachment, with the electron on what remains, in eV", "methods_and_checks": ["A threshold is the least energy that an electron has to bring for the parts at rest, with no barrier or resonance calculated, and a negative one means that the step gives out energy. Single points in PySCF, in a triple-zeta basis with diffuse functions (quadruple zeta for CCSD(T)), on ωB97X-D3(BJ) structures, with a shared spin–orbit shift and, unless the value is vertical, zero-point energy. A member may never have been made. Each ion has the lowest form that any start reached. Other isomers weren't searched for, and may lie lower. Thresholds of attachment aren't checked against measurements."], "members": [{"member": "e⁻ + SnHBr3 → SnBr3⁻ + H (X = H)", "ωB97M-V": -1.19, "PBE0-D3(BJ)": -1.25, "r²SCAN-D4": -1.25, "B2GP-PLYP-D3(BJ)": -1.34, "CCSD(T)": -1.2}, {"member": "e⁻ + SnMeBr3 → SnBr3⁻ + CH3 (X = Me)", "ωB97M-V": -1.22, "PBE0-D3(BJ)": -1.25, "r²SCAN-D4": -1.43, "B2GP-PLYP-D3(BJ)": -1.33, "CCSD(T)": -1.24}, {"member": "e⁻ + SnFBr3 → SnBr3⁻ + F (X = F)", "ωB97M-V": 0.52, "PBE0-D3(BJ)": 0.43, "r²SCAN-D4": 0.56, "B2GP-PLYP-D3(BJ)": 0.42, "CCSD(T)": 0.56}, {"member": "e⁻ + SnClBr3 → SnBr3⁻ + Cl (X = Cl)", "ωB97M-V": -0.53, "PBE0-D3(BJ)": -0.51, "r²SCAN-D4": -0.51, "B2GP-PLYP-D3(BJ)": -0.63, "CCSD(T)": -0.56}, {"member": "e⁻ + SnBr4 → SnBr3⁻ + Br (X = Br)", "ωB97M-V": -1.13, "PBE0-D3(BJ)": -1.01, "r²SCAN-D4": -1.01, "B2GP-PLYP-D3(BJ)": -1.11, "CCSD(T)": -1.1}, {"member": "e⁻ + SnBr3I → SnBr3⁻ + I (X = I)", "ωB97M-V": -1.74, "PBE0-D3(BJ)": -1.58, "r²SCAN-D4": -1.65, "B2GP-PLYP-D3(BJ)": -1.66, "CCSD(T)": -1.72}], "agreement": {"margin": 0.05, "all methods": {"on_each_member's_sign": {"agree": 6, "disagree": 0}, "on_each_pair's_order": {"agree": 14, "disagree": 0, "too_close_to_tell": 1}}, "PBE0-D3(BJ) against ωB97M-V": {"on_each_member's_sign": {"agree": 6, "disagree": 0}, "on_each_pair's_order": {"agree": 14, "disagree": 0, "too_close_to_tell": 1}, "mean_difference": 0.02, "mean_absolute_difference_as_percent_of_the_mean_size": 7.6, "mean_absolute_difference_in_changes_between_members_as_percent_of_their_mean_size": 13.7}, "r²SCAN-D4 against ωB97M-V": {"on_each_member's_sign": {"agree": 6, "disagree": 0}, "on_each_pair's_order": {"agree": 14, "disagree": 0, "too_close_to_tell": 1}, "mean_difference": 0.0, "mean_absolute_difference_as_percent_of_the_mean_size": 8.5, "mean_absolute_difference_in_changes_between_members_as_percent_of_their_mean_size": 15.8}, "B2GP-PLYP-D3(BJ) against ωB97M-V": {"on_each_member's_sign": {"agree": 6, "disagree": 0}, "on_each_pair's_order": {"agree": 14, "disagree": 0, "too_close_to_tell": 1}, "mean_difference": -0.06, "mean_absolute_difference_as_percent_of_the_mean_size": 8.8, "mean_absolute_difference_in_changes_between_members_as_percent_of_their_mean_size": 11.5}, "CCSD(T) against ωB97M-V": {"on_each_member's_sign": {"agree": 6, "disagree": 0}, "on_each_pair's_order": {"agree": 14, "disagree": 0, "too_close_to_tell": 1}, "mean_difference": 0.005, "mean_absolute_difference_as_percent_of_the_mean_size": 2.4, "mean_absolute_difference_in_changes_between_members_as_percent_of_their_mean_size": 3.9}}}]}